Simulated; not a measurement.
{"formula": "VSb3(PO4)6", "space_group": "P1", "property": "orbital make-up of the electronic states", "method": {"name": "r²SCAN+U (U = 1 eV on V), with Löwdin's projections of the states", "program": "our DFT code", "known_error": "In our tests on eleven compounds of Cr to Ni, VASP's U, which acts on other orbitals than our DFT code's, gave the d states 1 to 9 points more of the valence edge, in one made the lowest empty state another band's, and moved the d states' centre up by up to 0.4 eV and the anion's p down by up to 0.6 in the five where those were compared, while another choice of orbitals often changes a share by 10 to 60% of itself."}, "notes": ["Our DFT code projects the states on free atoms' orbitals, made orthogonal by Löwdin's method, and our own script averages over energy, so counts and shares are approximate.", "A shell's centre is the mean energy of the middle 80% of its filled states, over all its element's atoms, and its marks are the means around their 10% and 90% points. Its count includes its share of the bonds, so a formally empty shell has one too.", "Energies are from the valence-band top, and states are counted down to −12 eV, or −17 for Sb 5s. A shell may have gaps between its marks, so its centre is a mean and needn't be a level. Weight in a distant band can pull a mark far out, and the centre too.", "The U lowers the filled states of the shell that it acts on and raises the empty ones, so these figures depend on its size.", "The shares of the highest filled and the lowest empty state are means over any states that are degenerate with them. Those within 0.3 eV can differ, since a flatter band nearby can outweigh that state.", "The rest of the states lies in shells that aren't named, such as most elements' outer s, or in no orbital, as between the atoms. Most metals' empty p shells aren't projected on, so their neighbours' counts and shares take in part of that weight.", "These states are calculated without spin–orbit coupling, which would split Sb 5p.", "The remaining notes are on the crystal's structure and ground state.", "In our tests on oxides, the gap in r²SCAN with a U missed measured ones by 0.5 eV on average, and was about as often too wide as too narrow.", "r²SCAN+U can choose the wrong magnetic order, or give one to a crystal that really has none.", "With a U, an order of the d orbitals can distort a crystal far more than it really does."], "caution": "Some of these results are doubtful; see the notes after them.", "values": {"filled_shells": {"V 3d": {"electrons_per_atom": 3.0, "centre_eV": -2.31, "lower_mark_eV": -7.3, "upper_mark_eV": 0.0}, "Sb 5s": {"electrons_per_atom": 0.7, "centre_eV": -12.42, "lower_mark_eV": -13.6, "upper_mark_eV": -7.1}, "Sb 5p": {"electrons_per_atom": 1.1, "centre_eV": -9.01, "lower_mark_eV": -11.1, "upper_mark_eV": -5.1}, "P 3p": {"electrons_per_atom": 1.0, "centre_eV": -7.3, "lower_mark_eV": -9.6, "upper_mark_eV": -4.4}, "O 2p": {"electrons_per_atom": 4.9, "centre_eV": -4.96, "lower_mark_eV": -8.9, "upper_mark_eV": -2.7}}, "shares_within_0.3_eV_of_the_valence_band_top_percent": {"V 3d": 76, "O 2p": 20, "P 3p": 2, "the rest": 3}, "shares_within_0.3_eV_of_the_conduction_band_bottom_percent": {"V 3d": 40, "Sb 5s": 24, "O 2p": 17, "P 3p": 3, "the rest": 16}, "shares_of_the_highest_filled_state_percent": {"V 3d": 75, "O 2p": 22, "P 3p": 1, "the rest": 2}, "shares_of_the_lowest_empty_state_percent": {"Sb 5s": 43, "O 2p": 24, "P 3p": 4, "the rest": 29}, "other_spins_edge_below_the_valence_band_top_eV": 2.17, "other_spins_edge_above_the_conduction_band_bottom_eV": 0.0, "top_and_bottom_have_opposite_spins": true}, "structure": {"cell": {"a": 8.294, "b": 8.297, "c": 8.869, "alpha": 117.85, "beta": 90.01, "gamma": 119.97}, "sites": [["V", "1a", 0, 0, 0], ["Sb", "1a", 0.207, 0.4169, 0.6265], ["Sb", "1a", 0.5064, 0.0146, 0.5234], ["Sb", "1a", 0.7136, 0.4292, 0.1452], ["P", "1a", 0.1026, 0.5003, 0.3243], ["P", "1a", 0.3151, 0.2146, 0.8228], ["P", "1a", 0.3944, 0.2181, 0.3231], ["P", "1a", 0.6065, 0.9228, 0.8233], ["P", "1a", 0.8215, 0.9262, 0.3225], ["P", "1a", 0.8972, 0.5049, 0.8224], ["O", "1a", 0.0174, 0.0939, 0.4777], ["O", "1a", 0.033, 0.4225, 0.7749], ["O", "1a", 0.0559, 0.3007, 0.1537], ["O", "1a", 0.0747, 0.4617, 0.4807], ["O", "1a", 0.1182, 0.1014, 0.8429], ["O", "1a", 0.2429, 0.0915, 0.15], ["O", "1a", 0.3156, 0.6946, 0.3733], ["O", "1a", 0.3365, 0.0354, 0.6746], ["O", "1a", 0.3484, 0.3841, 0.7747], ["O", "1a", 0.3763, 0.0557, 0.3737], ["O", "1a", 0.3811, 0.4014, 0.4774], ["O", "1a", 0.3889, 0.7389, 0.7761], ["O", "1a", 0.4806, 0.3534, 0.9989], ["O", "1a", 0.6022, 0.342, 0.3103], ["O", "1a", 0.6365, 0.9748, 0.6745], ["O", "1a", 0.6433, 0.1258, 0.9992], ["O", "1a", 0.6765, 0.9942, 0.3726], ["O", "1a", 0.6967, 0.3352, 0.6737], ["O", "1a", 0.7372, 0.7055, 0.3097], ["O", "1a", 0.7399, 0.859, 0.8425], ["O", "1a", 0.8481, 0.9055, 0.1501], ["O", "1a", 0.8699, 0.5141, 0.9981], ["O", "1a", 0.9664, 0.5717, 0.3103], ["O", "1a", 0.9825, 0.7221, 0.8435]], "relaxed_in": "r²SCAN+U (U = 1 eV on V)", "starting_structure": "a calculated one from the Alexandria database"}, "ground_state": {"method": "r²SCAN+U", "program": "our DFT code", "energy_above_hull_meV_per_atom": 0, "magnetic_order": "ferromagnetic", "kind_of_order_is_decided_in_this_method": false}, "notes_on_the_results": {"notes": ["What a shell has below the lowest energy that is counted, as in the 2s bands of N, O and F, is left out, so its count can be short. That limit may run through a band here, so the marks and centres of Sb 5p may depend on it.", "The remaining notes are on the crystal's structure and ground state.", "The crystal's structure is within 0.1 Å of space group R3.", "The crystal's relaxation began in space group R3 with 34 atoms in the primitive cell, and didn't keep that symmetry.", "The magnetic order is undecided, since the lowest states are too close to rank with confidence. The spins lie 8.3 Å or more apart and hardly couple, so they would be paramagnetic at all but the lowest temperatures.", "The electrons with a U may settle in several states, and this is the lowest that a search found in this cell."]}, "run_times": {"this_property": ["Our DFT code, r²SCAN+U single point with density of states (34 atoms, 4×4×4 k-mesh, 576-point k-mesh for the density of states, spin-polarised): 9.8 min on 16 vCPUs (AMD EPYC)."]}}